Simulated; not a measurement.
{"formula": "BaCa(OH)2Cl2", "space_group": "P3m1", "property": "refractive index and optical absorption", "method": {"name": "r²SCAN by independent particles, moved to HSE06's gap, without excitons, local fields, phonons or spin–orbit coupling", "program": "dft", "known_error": "In our tests on 54 crystals with direct gaps over 1.2 eV, it missed the refractive index measured below the gap by 3% on average, while Abbe numbers were about a quarter too high, and absorption near the edge was often only half the measured."}, "notes": ["The onsets share the error of HSE06's gap. In our tests on 19 crystals other than halides to which it gave over 6 eV, HSE06 missed the measured gap, mostly an edge of absorption, by 0.65 eV on average, and was usually too narrow.", "The remaining notes are on the crystal's structure and ground state.", "The gap in r²SCAN is typically 20 to 30% too narrow, by our tests."], "values": {"refractive_index_at_long_wavelengths": 1.66, "electronic_permittivity": 2.76, "refractive_index_at_589_nm": 1.68, "birefringence_at_long_wavelengths": 0.006, "birefringence_at_589_nm": 0.008, "abbe_number": 50, "onset_of_direct_absorption_at_1_per_μm_eV": 6.5, "onset_above_band_gap_eV": 0.04, "onset_of_direct_absorption_at_10_per_μm_eV": 7.21, "direct_absorption_at_589_nm_per_μm": 0, "efficiency_of_an_ideal_solar_cell_0.5_μm_thick_by_direct_absorption_percent": 0.0}, "structure": {"cell": {"a": 4.164, "c": 10.011}, "sites": [["Ba", "1a", 0, 0, 0], ["Ca", "1b", "1/3", "2/3", 0.4993], ["O", "1c", "2/3", "1/3", 0.0848], ["O", "1c", "2/3", "1/3", 0.552], ["H", "1c", "2/3", "1/3", 0.1813], ["H", "1c", "2/3", "1/3", 0.6484], ["Cl", "1a", 0, 0, 0.3279], ["Cl", "1b", "1/3", "2/3", 0.7919]], "relaxed_in": "r²SCAN", "starting_structure": "a calculated one from the Open Quantum Materials Database"}, "ground_state": {"method": "r²SCAN", "program": "dft", "energy_above_hull_meV_per_atom": 74, "magnetic_order": "none"}, "notes_on_the_results": {"notes": ["Every transition is moved up by 0.87 eV, which makes the least direct gap 6.47 eV, as in HSE06. That is also its band gap, to within 0.02 eV.", "The transition across r²SCAN's least direct gap, at Γ, is allowed: its Kane energy 2|p|²/m is 3.60 eV, as a mean over polarisations (5.4 across c and 0.00 along c). That is summed over the 2 transitions within about 0.03 eV of the lowest.", "Some polarisation reaches 1 per μm at 6.49 eV, and at 6.86 eV all of them do, a spread of 0.37 eV. By axis, it is first reached at 6.49 eV across c and 6.86 eV along c.", "Up to 13 eV, the mean ε₂, smoothed by 0.1 eV, has peaks of 4.9 at 9.1 eV, 4.3 at 9.6 eV and 4.3 at 10.0 eV."]}, "run_times": {"this_property": ["HSE06 single point with band energies (8 atoms, 50 k-points, bands at 4 k-points): 20 s on 16 vCPUs (Intel Xeon).", "r²SCAN single point with independent-particle optics (8 atoms, 144 k-points, 67 bands, k·p interpolation between the k-points): 28 s on 4 vCPUs (Intel Xeon).", "r²SCAN single point with independent-particle optics (8 atoms, 144 k-points, 1 k-point for the optics, 30 empty bands): 11 s on 4 vCPUs (Intel Xeon).", "Together these used 7.9 vCPU-minutes."]}}